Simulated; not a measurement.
{"formula": "Ca3Pt5Al6", "space_group": "Pmmn", "property": "Bader charges", "method": {"name": "r²SCAN, with Bader's analysis of the density", "program": "our DFT code", "known_error": "In our tests on over 100 crystals, our DFT code's and VASP's mean charges of an element differed by 0.01 e in the median, and by about 0.3 e at most, in perchlorates, where our DFT code's match a calculation with all the electrons."}, "notes": ["Sites are numbered by element in the order of the structure's list, and are given only where an element's atoms differ by 0.05 e or more.", "A Bader charge is not an oxidation state: in a salt it's usually smaller, and in an alloy it also counts how the atoms share the space.", "Our own script averages the atoms' charges, and gives any maximum of the density on a bond between two like atoms of a non-metal or metalloid to those atoms.", "Electrons between the atoms, as in an electride, count as an atom's unless the density has a maximum there.", "The values leave out spin–orbit coupling."], "values": {"mean_charges_e": {"Ca": 1.39, "Pt": -2.93, "Al": 1.75}, "charges_of_unlike_sites_e": {"Ca1": 1.44, "Ca2": 1.36, "Pt1": -2.59, "Pt2": -2.86, "Pt3": -3.17, "Al1": 1.64, "Al2": 1.87, "Al3": 1.79, "Al4": 1.7}, "mean_basin_volumes_Å3": {"Ca": 12.8, "Pt": 33.4, "Al": 8.1}}, "structure": {"origin_choice": 2, "cell": {"a": 4.201, "b": 12.78, "c": 9.467}, "sites": [["Ca", "2a", 0.25, 0.25, 0.2325], ["Ca", "4e", 0.25, 0.5547, 0.2518], ["Pt", "2a", 0.25, 0.25, 0.6904], ["Pt", "4e", 0.25, 0.1345, 0.9584], ["Pt", "4e", 0.25, 0.5917, 0.6326], ["Al", "2b", 0.25, 0.75, 0.0809], ["Al", "2b", 0.25, 0.75, 0.4672], ["Al", "4e", 0.25, 0.0942, 0.5152], ["Al", "4e", 0.25, 0.565, 0.9183]], "relaxed_in": "r²SCAN", "starting_structure": "a calculated one from the Alexandria database"}, "ground_state": {"method": "r²SCAN", "program": "our DFT code", "energy_above_hull_meV_per_atom": 18, "magnetic_order": "none"}, "run_times": {"this_property": ["Our DFT code, r²SCAN single point with Bader charges (28 atoms, 192 k-points): 20 s on 16 vCPUs (AMD EPYC)."]}}